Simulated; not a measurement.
{"formula": "La0.7Bi1.3Sn2O7", "space_group": "Fd-3m", "property": "random alloy", "of": {"alloy": "(La1-xBix)2Sn2O7", "x": 0.65}, "method": {"name": "r²SCAN on a special quasirandom cell of 110 atoms, at 0 K and without the entropy of mixing; the gap is HSE06's without spin–orbit coupling, self-consistent on one k-point, plus what a dense mesh adds in the end members, and with degenerate band edges averaged", "program": "The DFT code, and icet 4.0 for the arrangement", "known_error": "In our tests on 56 compounds of Tl, Pb or Bi, HSE06 without spin–orbit coupling missed the measured gap by 0.5 eV on average, and was usually too wide."}, "notes": ["In our tests two codes' mixing energies differed by up to 1.3 meV per atom, which here would be 0.03 eV in the interaction parameter.", "The distances are means over each shared site's 8 nearest atoms in the structure that is given, and leave out any bond that the cell has formed since."], "caution": "Some of these results are doubtful; see the notes after them.", "structure": {"origin_choice": 2, "cell": {"a": 10.716}, "sites": [[{"La": 0.35, "Bi": 0.65}, "16c", 0, 0, 0], ["Sn", "16d", 0.5, 0.5, 0.5], ["O", "8a", 0.125, 0.125, 0.125], ["O", "48f", 0.4226, 0.125, 0.125]], "relaxed_in": "r²SCAN", "starting_structure": "one between the relaxed La2Sn2O7 and Bi2Sn2O7, both begun in the structure of La2Sn2O7, which is a calculated one from the Materials Project"}, "values": {"band_gap_eV": 4.31, "band_gap_with_spin_orbit_eV": null, "gap_type": null, "bowing_at_this_x_eV": null, "end_members_gaps_in_this_structure_eV": {"La2Sn2O7": 4.4, "Bi2Sn2O7": 3.83}, "mixing_energy_meV_per_atom": -15.4, "interaction_parameter_eV_per_shared_site": -0.373, "formation_energy_eV_per_atom": -2.047, "density_g_per_cm3": 7.76, "volume_Å3_per_atom": 13.98, "volume_above_vegards_law_percent": 1.5, "mean_lengths_of_the_given_structures_bonds_Å": {"La–O": 2.56, "Bi–O": 2.59}}, "ground_state": {"method": "r²SCAN", "program": "dft", "energy_above_hull_meV_per_atom": 0}, "notes_on_the_results": {"notes": ["The cell didn't keep the structure that is given, since the atoms of one kind of site moved 0.31 Å together, so its values are those of a distorted form.", "The gap lies 0.3 eV above the line between the end members', which may come from a distortion that they weren't free to make, or from so small a cell's lack of the clusters that would narrow it.", "The valence top has only 39% of its weight at X, unlike an end member's, so the gap counts as neither direct nor indirect. It may be narrower in a larger cell.", "The gap with spin–orbit coupling has no value, since the valence top's levels lie 0.05 eV apart in this cell, and the coupling moves them differently. Taken as it stands, the coupling's change of −0.35 eV would give 3.96 eV.", "The bowing has no value, since a band edge is unlike the end members'. Taken as they stand, the gaps would give −0.73 eV.", "That figure is of the gap from X to Γ, which is 4.73 eV in La2Sn2O7 and 3.83 in Bi2Sn2O7.", "By a learned potential, Bi2Sn2O7 would distort in this structure and gain 19 meV per atom. Its energy and volume leave that out, while the alloy's cell was free to distort, so the mixing energy may be too low, and the departure from Vegard's law may be the distortion's.", "Among measured and predicted phases the hull is of Bi2Sn2O7 (Cc) and La2Sn2O7 (Fd-3m), and lies 14 meV per atom below the end members in this structure, from which the mixing energy is taken. The alloy lies below that hull.", "The structure is the supercell's average, in La2Sn2O7's symmetry, and the atoms lie up to 0.39 Å from its sites. A learned potential took the relaxation's first steps, and DFT finished it.", "The formation energy is relative to rhombohedral Bi, double hcp La, grey Sn and O₂ molecules."]}, "run_times": {"this_property": ["r²SCAN single point, 3 runs (22 atoms): from 4 s (3×3×3 k-mesh) to 11 s (5×5×5 k-mesh) on 4 vCPUs, summing to 21 s.", "r²SCAN relaxation (22 atoms, 3×3×3 k-mesh, 5 steps): 12 s on 4 vCPUs (Intel Xeon Platinum 8488C).", "r²SCAN single point with band energies, 2 runs (22 atoms, 3×3×3 k-mesh): 5 s (bands at 2 k-points) and 10 s (bands at 20 k-points) on 4 vCPUs (AMD EPYC).", "r²SCAN+SOC single point with band energies (22 atoms, 3×3×3 k-mesh, bands at 5 k-points): 9 s on 16 vCPUs (AMD EPYC).", "The learned potential PET-MAD, first guess at the structure, which DFT may not use (22 atoms): 15 s on 4 vCPUs (AMD EPYC).", "r²SCAN single point, 5 runs (22 atoms): from 12 s (3×3×3 k-mesh, spin-polarised) to 18 s (40 k-points) on 4 vCPUs (AMD EPYC), summing to 73 s.", "r²SCAN relaxation, 3 runs (22 atoms, 3×3×3 k-mesh): from 9 s (2 steps) to 13 s (6 steps) on 4 vCPUs (AMD EPYC), summing to 34 s.", "r²SCAN relaxation (110 atoms, 2×2×2 k-mesh, 6 steps): 95 s on 16 vCPUs (AMD EPYC).", "r²SCAN single point with band energies, 5 runs (22 atoms): from 8 s (5 k-points, bands at 3 k-points) to 16 s (3×3×3 k-mesh, bands at 21 k-points) on 4 vCPUs (AMD EPYC), summing to 51 s.", "r²SCAN single point with band energies (110 atoms, 1 k-point, bands at 8 k-points): 35 s on 16 vCPUs (AMD EPYC).", "The learned potential PET-MAD, relaxations of the shaken end members, with the choice of their supercell (110 atoms): 2.4 min on 4 vCPUs (AMD EPYC).", "HSE06 single point with band energies, 4 runs (22 atoms, bands at 3 k-points): from 16 s (16 k-points) to 33 s (5 k-points) on 16 vCPUs (AMD EPYC), summing to 97 s.", "icet and the learned potential PET-MAD, search for a special quasirandom structure, and its relaxation to start DFT from (110 atoms): 66 s on 4 vCPUs (Intel Xeon).", "r²SCAN+SOC single point with band energies, 2 runs (22 atoms, 5 k-points, bands at 3 k-points): 22 s each on 4 vCPUs (AMD EPYC).", "r²SCAN+SOC single point with band energies (110 atoms, 1 k-point, bands at 2 k-points): 85 s on 16 vCPUs (AMD EPYC).", "HSE06 single point with unfolded bands (110 atoms, 1 k-point, bands at 3 k-points): 40 min on 16 vCPUs (AMD EPYC).", "Together these used 13 vCPU-hours.", "Of these, the runs added for a random alloy's supercell (methods run: r²SCAN, a learned potential, HSE06, r²SCAN+SOC) used 13 vCPU-hours.", "A calculation may also rest on runs that weren't added for it.", "Its runs, timed or not, include those on its pure end members."]}}